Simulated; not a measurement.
{"material": "amorphous SiO₂/largely crystalline HfO₂ with an oxide layer of 75% Sc and 25% Ag", "family": "dipole layers between amorphous silica and largely crystalline hafnia", "design": {"dopant": "Sc", "codopant": "Ag", "share": 25}, "added_cations_1e14_per_cm2": {"Ag": 1.81, "Sc": 5.44}, "method": "Learned potentials made this structure. NEP89 quenched the two films, and PET-MAD relaxed them, and then, with every mass set to 25 u, melted the middle of the stack at 5000 K, held it at 3200 K for 4.5 ps, cooled it to 1400 K in 9 ps and then to 100 K, and relaxed it. r²SCAN at 500 eV (PAW, Γ point, dipole correction) then relaxed it for up to 12 steps, towards 0.12 eV/Å. Atoms tagged 0 stayed where the potentials put them, and those tagged 2 moved as one body. The undoped stacks' and crystalline oxides' values were calculated beforehand in the DFT code, with the same PAW files. A threshold shift is the vacuum step of a blank, which is the same stack with a layer of HfO₂, less this stack's.", "check_against_measurements": "This method missed its check: for six elements, differences between mean shifts were 0.32 V off, where 0.25 was allowed and predicting no change gives 0.44. That supports a large change's direction, and not its size. The other quantities are unchecked. No measured shift was compared for Ag. Measured with Sc alone, in other stacks: −0.05 V for a whole film of its oxide, with fixed charge taken out (Adachi et al., ECS Transactions 11(4), 157, 2007).", "limits": "There is no silicon channel, gate metal or fixed charge, and the layer was put at the interface by hand. The potentials have no explicit long-range electrostatics. PET-MAD's energies favour large dipoles more than r²SCAN's do, so it probably exaggerates differences between layers. The slab's free faces can set its gap. The melt's height is fixed by an assumed volume for each oxide, which the added thickness mostly repeats.", "note": "This is one small glass. Its step scatters from glass to glass by 0.6 to 1.2 V, depending on the layer, so only the mean of many is a prediction. A state's shares are as the DFT code divides it among the atoms, and another division would give other shares.", "zero_of_the_shifts": "The blank only adds HfO₂ to HfO₂, which should shift nothing, yet its vacuum step lies 0.26 ± 0.05 V from that of the stack with no layer, for an unknown cause. So the zero of these shifts is unsure by about that much, and those from the blank were mostly more negative than the measured ones.", "threshold_shift_of_all_cells_V": {"mean": -0.388, "standard_error": 0.074, "cells": 125, "mean_from_the_stack_with_no_layer": -0.122}, "r2SCAN": {"vacuum_step_hafnia_less_silica_eV": -2.024, "slab_gap_eV": 3.312, "highest_filled_state_shares": {"O": 0.35, "Si": 0.01, "Hf": 0.01, "Ag": 0.62, "Sc": 0.01}, "lowest_empty_state_shares": {"O": 0.4, "Si": 0.0, "Hf": 0.54, "Ag": 0.0, "Sc": 0.05}, "threshold_shift_V": 0.729, "largest_force_left_eV_per_angstrom": 0.108, "dopants": {"Ag": {"effective_coordination_number": 2.55, "oxygen_bond_angstrom": 2.244, "share_of_its_oxygens_on_Si": 0.6, "share_of_its_oxygens_on_Hf": 0.4}, "Sc": {"effective_coordination_number": 4.57, "oxygen_bond_angstrom": 2.048, "share_of_its_oxygens_on_Si": 0.47, "share_of_its_oxygens_on_Hf": 0.6}}, "Si_O_Si_bridges": 40, "oxygens_on_one_Si": 16, "O_O_bonds": 0}, "structure_from_the_learned_potentials": {"cell_angstrom": [10.5, 10.5, 29.0], "elements": "O O Si O O O O Si O O O Si O O O Si O Si Si O O O O O O O Si O Si Si O O O Si O O Si O Si O Si O O O O Si O O Si O Si O O O O Si O O Si O O Si Si O O Si Si O Si Si O O O O Hf O O O O O O O O O Hf Hf O Hf Hf O O Hf O Hf O O O Hf O Hf Hf O O O O O O Hf Hf O O O Hf Hf O O Hf O Hf O O Hf O O O Hf O O O O Hf Hf O Hf O O O Hf O O O O Hf Hf O O O Ag O O Sc O Sc Sc O Sc Ag O O O Sc Sc", "tags": "100010011000011001001011001001101010111110011001111100111000010011110011221211122212221211122112112121212221221112121211222212211112221121112121111111111111111111", "positions_angstrom": [[6.457, 9.428, 9.945], [10.329, 9.98, 5.629], [3.38, 1.358, 6.332], [6.757, 5.049, 8.526], [0.901, 9.183, 9.947], [6.169, 8.656, 5.828], [4.841, 9.188, 8.011], [3.83, 8.511, 11.984], [4.597, 2.252, 12.367], [3.032, 5.545, 5.404], [8.821, 7.913, 5.705], [7.364, 7.682, 6.372], [7.902, 3.769, 6.557], [7.546, 7.266, 10.533], [2.858, 2.304, 10.402], [0.332, 0.782, 6.447], [10.494, 8.426, 7.737], [4.024, 2.181, 9.322], [10.331, 9.633, 8.826], [9.469, 2.91, 8.553], [9.544, 4.479, 11.073], [4.723, 3.605, 9.153], [2.784, 4.215, 12.378], [5.109, 0.998, 9.75], [10.488, 4.592, 6.849], [1.016, 7.548, 5.438], [10.185, 3.48, 9.97], [3.54, 8.05, 6.066], [9.413, 3.357, 6.992], [6.456, 6.629, 11.586], [1.918, 1.809, 12.717], [0.295, 0.471, 8.05], [0.043, 2.073, 10.827], [10.304, 8.426, 6.107], [5.149, 7.535, 11.99], [1.853, 0.997, 6.011], [0.861, 8.678, 11.494], [5.815, 5.3, 10.934], [3.479, 9.851, 14.893], [7.727, 0.4, 12.336], [3.093, 2.686, 11.987], [9.912, 2.078, 6.125], [6.963, 6.157, 6.068], [6.995, 3.024, 10.344], [0.894, 4.428, 9.304], [3.625, 4.202, 6.17], [1.872, 6.428, 7.569], [2.306, 7.962, 11.868], [7.634, 8.464, 9.452], [3.95, 9.399, 10.618], [6.123, 4.218, 9.763], [2.014, 6.272, 15.56], [3.558, 1.579, 7.939], [3.666, 2.724, 5.48], [9.948, 1.524, 13.466], [5.004, 9.868, 9.494], [2.048, 0.087, 15.026], [4.324, 0.111, 5.865], [2.386, 6.914, 6.085], [5.187, 4.408, 6.537], [7.48, 7.823, 7.971], [0.38, 6.16, 15.788], [4.714, 9.126, 6.41], [2.556, 3.998, 7.393], [10.275, 7.571, 11.902], [0.499, 1.267, 12.179], [8.286, 1.302, 13.534], [0.594, 10.139, 12.213], [6.7, 4.818, 6.914], [1.29, 4.928, 7.805], [0.204, 5.205, 17.152], [8.868, 9.508, 9.467], [6.412, 5.796, 23.532], [1.162, 8.55, 21.772], [2.541, 2.516, 17.18], [1.153, 5.822, 21.58], [8.205, 0.601, 15.033], [10.16, 6.849, 19.279], [1.461, 3.542, 18.512], [4.666, 8.552, 21.76], [4.664, 0.577, 21.575], [6.412, 0.546, 23.528], [7.893, 7.473, 18.551], [2.909, 5.797, 23.526], [9.914, 9.67, 22.069], [8.16, 1.833, 23.164], [3.026, 10.194, 19.931], [8.161, 7.082, 23.162], [0.927, 0.241, 19.272], [9.857, 1.714, 19.109], [4.39, 5.618, 14.68], [4.662, 1.835, 23.158], [4.66, 3.3, 21.769], [4.811, 0.848, 19.489], [4.672, 7.885, 19.067], [9.912, 8.235, 23.596], [4.821, 0.248, 15.191], [6.13, 3.538, 18.11], [6.41, 8.237, 23.584], [4.464, 5.948, 19.459], [4.661, 7.087, 23.153], [10.301, 10.274, 17.26], [6.409, 2.987, 23.593], [4.994, 10.279, 17.796], [1.158, 3.298, 21.769], [9.909, 5.793, 23.532], [8.168, 8.547, 21.771], [8.383, 5.734, 19.462], [9.907, 4.417, 22.062], [9.908, 2.985, 23.589], [2.967, 3.344, 15.515], [4.957, 5.192, 17.619], [9.801, 8.472, 18.005], [2.908, 4.418, 22.062], [2.76, 6.571, 18.146], [2.915, 8.236, 23.583], [6.492, 0.608, 16.14], [9.915, 0.544, 23.541], [9.998, 3.317, 17.917], [2.279, 0.641, 17.778], [2.909, 2.986, 23.589], [2.915, 9.669, 22.058], [8.167, 0.571, 21.584], [4.663, 5.822, 21.576], [6.4, 9.905, 19.961], [1.16, 1.833, 23.161], [2.916, 0.545, 23.526], [6.44, 2.492, 16.48], [0.403, 2.348, 16.427], [1.236, 8.8, 18.675], [3.993, 6.618, 16.3], [6.412, 4.418, 22.063], [8.158, 3.294, 21.769], [1.158, 7.084, 23.16], [9.689, 9.727, 19.882], [7.628, 10.115, 17.597], [8.159, 5.821, 21.58], [1.238, 5.555, 19.14], [6.345, 4.953, 19.839], [2.948, 4.831, 20.034], [1.157, 0.575, 21.58], [8.114, 4.263, 18.006], [6.418, 9.67, 22.058], [6.315, 8.643, 18.176], [6.582, 1.988, 19.37], [3.837, 9.254, 13.419], [4.248, 2.536, 18.421], [6.813, 6.97, 14.746], [7.448, 6.271, 12.842], [10.156, 7.541, 16.275], [8.144, 0.613, 19.51], [9.945, 4.453, 19.863], [9.494, 5.883, 12.472], [0.203, 0.597, 15.521], [3.394, 8.629, 16.058], [2.606, 4.751, 14.226], [5.874, 4.093, 14.081], [5.825, 7.676, 16.491], [7.364, 2.624, 13.403], [10.392, 5.542, 14.363], [6.396, 1.753, 11.675], [3.085, 9.055, 18.094]]}, "structure_after_r2SCAN": {"cell_angstrom": [10.5, 10.5, 29.0], "elements": "O O Si O O O O Si O O O Si O O O Si O Si Si O O O O O O O Si O Si Si O O O Si O O Si O Si O Si O O O O Si O O Si O Si O O O O Si O O Si O O Si Si O O Si Si O Si Si O O O O Hf O O O O O O O O O Hf Hf O Hf Hf O O Hf O Hf O O O Hf O Hf Hf O O O O O O Hf Hf O O O Hf Hf O O Hf O Hf O O Hf O O O Hf O O O O Hf Hf O Hf O O O Hf O O O O Hf Hf O O O Ag O O Sc O Sc Sc O Sc Ag O O O Sc Sc", "tags": "100010011000011001001011001001101010111110011001111100111000010011110011221211122212221211122112112121212221221112121211222212211112221121112121111111111111111111", "positions_angstrom": [[6.452, 9.444, 9.935], [10.329, 9.98, 5.629], [3.38, 1.358, 6.332], [6.757, 5.049, 8.526], [0.929, 9.222, 9.931], [6.169, 8.656, 5.828], [4.841, 9.188, 8.011], [3.814, 8.574, 11.915], [4.583, 2.384, 12.288], [3.032, 5.545, 5.404], [8.821, 7.913, 5.705], [7.364, 7.682, 6.372], [7.902, 3.769, 6.557], [7.538, 7.273, 10.522], [2.826, 2.299, 10.354], [0.332, 0.782, 6.447], [10.494, 8.426, 7.737], [4.017, 2.19, 9.31], [10.331, 9.633, 8.826], [9.469, 2.91, 8.553], [9.514, 4.509, 11.031], [4.723, 3.605, 9.153], [2.765, 4.351, 12.157], [5.116, 1.016, 9.745], [10.488, 4.592, 6.849], [1.016, 7.548, 5.438], [10.178, 3.513, 9.938], [3.54, 8.05, 6.066], [9.413, 3.357, 6.992], [6.409, 6.661, 11.547], [1.898, 1.968, 12.675], [0.295, 0.471, 8.05], [0.053, 2.107, 10.757], [10.304, 8.426, 6.107], [5.13, 7.601, 11.937], [1.853, 0.997, 6.011], [0.866, 8.748, 11.478], [5.75, 5.346, 10.899], [3.507, 10.111, 14.706], [7.769, 0.421, 12.188], [3.077, 2.796, 11.903], [9.912, 2.078, 6.125], [6.963, 6.157, 6.068], [6.993, 3.074, 10.366], [0.891, 4.456, 9.303], [3.625, 4.202, 6.17], [1.872, 6.428, 7.569], [2.292, 8.004, 11.884], [7.63, 8.476, 9.44], [3.907, 9.418, 10.533], [6.104, 4.242, 9.76], [2.024, 6.572, 15.3], [3.558, 1.579, 7.939], [3.666, 2.724, 5.48], [9.939, 1.636, 13.338], [5.006, 9.889, 9.465], [2.087, 0.354, 14.845], [4.324, 0.111, 5.865], [2.386, 6.914, 6.085], [5.187, 4.408, 6.537], [7.48, 7.823, 7.971], [0.399, 6.47, 15.557], [4.714, 9.126, 6.41], [2.556, 3.998, 7.393], [10.233, 7.684, 11.843], [0.532, 1.346, 12.104], [8.297, 1.324, 13.39], [0.645, 10.221, 12.192], [6.7, 4.818, 6.914], [1.29, 4.928, 7.805], [0.241, 5.536, 16.928], [8.873, 9.503, 9.474], [6.453, 6.159, 23.258], [1.203, 8.913, 21.497], [2.568, 2.805, 16.875], [1.194, 6.185, 21.306], [8.266, 0.628, 14.882], [10.191, 7.158, 19.024], [1.513, 3.854, 18.21], [4.706, 8.915, 21.485], [4.705, 0.94, 21.3], [6.453, 0.909, 23.253], [7.923, 7.756, 18.286], [2.95, 6.16, 23.252], [9.955, 10.033, 21.795], [8.201, 2.196, 22.89], [3.069, 10.503, 19.669], [8.202, 7.444, 22.887], [0.957, 0.555, 18.975], [9.895, 2.039, 18.823], [4.409, 5.951, 14.38], [4.703, 2.197, 22.884], [4.701, 3.663, 21.495], [4.83, 1.17, 19.202], [4.73, 8.176, 18.884], [9.952, 8.597, 23.322], [4.834, 0.535, 14.956], [6.18, 3.831, 17.821], [6.45, 8.6, 23.309], [4.509, 6.237, 19.178], [4.702, 7.45, 22.879], [10.341, 10.585, 17.078], [6.45, 3.35, 23.319], [5.042, 10.572, 17.536], [1.198, 3.66, 21.494], [9.95, 6.156, 23.258], [8.208, 8.91, 21.497], [8.421, 6.028, 19.183], [9.948, 4.779, 21.787], [9.949, 3.348, 23.315], [3.038, 3.711, 15.262], [5.003, 5.486, 17.333], [9.813, 8.771, 17.77], [2.949, 4.781, 21.787], [2.808, 6.896, 17.897], [2.956, 8.599, 23.308], [6.516, 0.85, 15.906], [9.956, 0.907, 23.266], [10.049, 3.625, 17.621], [2.334, 0.943, 17.528], [2.95, 3.349, 23.314], [2.956, 10.032, 21.784], [8.208, 0.934, 21.309], [4.704, 6.184, 21.302], [6.428, 10.242, 19.704], [1.201, 2.196, 22.886], [2.957, 0.908, 23.251], [6.561, 2.735, 16.248], [0.454, 2.624, 16.157], [1.26, 9.1, 18.442], [4.018, 6.894, 16.025], [6.452, 4.781, 21.789], [8.199, 3.656, 21.495], [1.199, 7.446, 22.886], [9.712, 10.059, 19.631], [7.672, 10.396, 17.388], [8.2, 6.184, 21.306], [1.279, 5.867, 18.874], [6.387, 5.251, 19.568], [2.985, 5.139, 19.761], [1.198, 0.938, 21.306], [8.161, 4.572, 17.723], [6.459, 10.032, 21.784], [6.344, 8.94, 17.964], [6.604, 2.311, 19.115], [3.869, 9.443, 13.269], [4.291, 2.841, 18.114], [6.873, 7.14, 14.654], [7.396, 6.282, 12.798], [10.2, 7.869, 16.024], [8.177, 0.945, 19.232], [9.995, 4.769, 19.591], [9.433, 5.981, 12.346], [0.229, 0.82, 15.306], [3.419, 8.909, 15.865], [2.64, 5.077, 13.938], [5.811, 4.189, 13.916], [5.832, 7.991, 16.28], [7.285, 2.582, 13.353], [10.35, 5.766, 14.202], [6.35, 1.739, 11.596], [3.115, 9.3, 17.888]]}, "run_times": ["melt and quench of 2 cells with the learned potential PET-MAD, 64 runs (162 atoms): 1,986 to 4,595 s each on 4 vCPUs (AMD EPYC, Intel Xeon).", "r²SCAN relaxation, 125 runs (162 atoms): 136 to 668 s each on 16 vCPUs (AMD EPYC, Intel Xeon).", "HSE06 single point, 4 runs (162 atoms): 524 to 683 s each on 16 vCPUs (AMD EPYC)."]}